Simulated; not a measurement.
{"formula": "Sc2TiAlO", "space_group": "P4/mmm", "property": "relaxed structure and formation energy", "method": {"name": "r²SCAN", "program": "dft", "known_error": "On compounds other than oxides and halides in our tests, it missed measured formation enthalpies by 0.06 eV per atom and volumes by 1.6% on average. Its competing phases and elements may have used any of our builds. Put on one zero, their energies agreed within 0.13 meV per atom in nine of ten, but about one magnetic run in fifty ended in another state."}, "notes": ["A learned potential took the relaxation's first steps, and DFT finished it. No distortion of lower symmetry was looked for, except any that an order of spins or orbitals brings, so the crystal may be unstable against one.", "The hull is built from a list of measured and predicted phases of these elements, in the same method. Most of those were relaxed by a learned potential and then loosely by DFT, which in a few left the potential's cell as it was.", "In our tests the cohesive energies of 22 transition metals missed by 0.4 eV per atom on average, and a compound carries its elements' errors in proportion.", "The states at the Fermi level are averaged over about 0.1 eV.", "The formation energy is relative to hcp Sc (ferromagnetic in r²SCAN, unlike the real metal; the moments lower that metal by about 40 meV per Sc atom), ω-Ti (lower in r²SCAN than its usual form), fcc Al and O₂ molecules.", "Our list of phases has no other structure of this formula, so none was compared.", "r²SCAN can give a metal moments that are too large, or that the real one lacks, and can choose the wrong order."], "structure": {"cell": {"a": 4.426, "c": 4.058}, "sites": [["Sc", "2e", 0, 0.5, 0.5], ["Ti", "1a", 0, 0, 0], ["Al", "1c", 0.5, 0.5, 0], ["O", "1b", 0, 0, 0.5]], "relaxed_in": "r²SCAN", "before_relaxation": {"source": "a calculated one from the Alexandria database", "space_group": "P4/mmm", "cell": {"a": 4.413, "c": 4.099}, "sites": [["Sc", "2e", 0, 0.5, 0.5], ["Ti", "1a", 0, 0, 0], ["Al", "1c", 0.5, 0.5, 0], ["O", "1b", 0, 0, 0.5]]}}, "values": {"formation_energy_eV_per_atom": -1.461, "energy_above_hull_meV_per_atom": 78, "cohesive_energy_eV_per_atom": 5.3, "band_gap_eV": 0.0, "states_at_fermi_level_per_eV_per_atom": 0.29, "unenhanced_sommerfeld_coefficient_mJ_per_K2_per_mol_of_atoms": 0.68, "density_g_per_cm3": 3.78, "volume_Å3_per_atom": 15.9, "magnetic_order": "antiferromagnetic", "kind_of_order_is_decided_in_this_method": true, "net_moment_μB_per_formula_unit": 0.0, "dimensions_of_bonding": 3, "is_polar": false, "nearest_neighbours_Å": {"Ti–O": 2.03, "Sc–O": 2.21, "Sc–Al": 3.0}, "neighbours": {"Sc": "2 O at 2.21 Å (180° apart), 4 Ti at 3.00 Å, 4 Al at 3.00 Å and 4 Sc at 3.13 Å", "Ti": "2 O at 2.03 Å (180° apart), 8 Sc at 3.00 Å and 4 Al at 3.13 Å", "Al": "8 Sc at 3.00 Å and 4 Ti at 3.13 Å [cuboctahedron]", "O": "2 Ti at 2.03 Å and 4 Sc at 2.21 Å [OTi₂Sc₄ octahedron]"}, "lowest_mixture_of_other_formulas": [{"formula": "Sc3AlO", "space_group": "Pm-3m", "share_of_atoms": 0.571, "formation_energy_eV_per_atom": -1.565, "structure_is_from": "OQMD"}, {"formula": "Ti3Al", "space_group": "P6_3/mmc", "share_of_atoms": 0.229, "formation_energy_eV_per_atom": -0.296, "structure_is_from": "the Materials Project"}, {"formula": "Sc2O3", "space_group": "Ia-3", "share_of_atoms": 0.143, "formation_energy_eV_per_atom": -3.857, "structure_is_from": "the Materials Project"}, {"formula": "TiAl", "space_group": "P4/mmm", "share_of_atoms": 0.057, "formation_energy_eV_per_atom": -0.444, "structure_is_from": "the Materials Project"}], "energy_above_that_mixture_meV_per_atom": 78}, "notes_on_the_results": {"notes": ["It has no gap, as the valence and conduction bands overlap, by at least 0.24 eV."]}, "run_times": {"relaxation_and_ground_state": ["The learned potential PET-MAD, first guess at the structure, which DFT may not use (5 atoms): 17 s on 4 vCPUs (AMD EPYC).", "r²SCAN single point, 9 runs: from 8 s (5 atoms, 108 k-points, spin-polarised) to 30 s (10 atoms, 192 k-points, spin-polarised, light settings) on 4 vCPUs (Intel Xeon), summing to 2.0 min.", "r²SCAN single point (10 atoms, 600 k-points, spin-polarised): 17 s on 16 vCPUs (Intel Xeon).", "r²SCAN relaxation (5 atoms, 432 k-points, spin-polarised, 6 steps): 31 s on 4 vCPUs (Intel Xeon).", "r²SCAN relaxation, 2 runs (spin-polarised, 4 steps): 9 s (5 atoms, 1,134 k-points) and 24 s (10 atoms, 600 k-points) on 16 vCPUs (Intel Xeon).", "r²SCAN single point with band energies, 4 runs (10 atoms, 600 k-points, spin-polarised): from 15 s (bands at 15 k-points) to 36 s (bands at 425 k-points) on 16 vCPUs (Intel Xeon), summing to 97 s.", "Together these used 50 vCPU-minutes."]}}